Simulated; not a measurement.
{"formula": "RbKSrH4", "space_group": "I4mm", "property": "band gap", "method": {"name": "HSE06, without phonons or spin–orbit coupling, but for the values that name the coupling", "program": "dft", "known_error": "In our tests on crystals other than halides to which it gave 4 to 6 eV, HSE06 missed 14 measured band gaps by 0.4 eV on average, nearly always too narrow, and 28 edges of absorption by as much, either way."}, "notes": ["HSE06's band edges were sought on its k-mesh, at points where the ground state's bands lie at or near their edges, and where its own levels pointed to a narrower gap. So a place that symmetry doesn't fix is usually taken from those bands, and is only rough.", "Coordinates of k are in the reciprocal axes of the conventional cell."], "structure": {"cell": {"a": 4.688, "c": 14.679}, "sites": [["Rb", "2a", 0, 0, 0], ["K", "2a", 0, 0, 0.298], ["Sr", "2a", 0, 0, 0.6489], ["H", "2a", 0, 0, 0.4804], ["H", "2a", 0, 0, 0.8143], ["H", "4b", 0, 0.5, 0.1519]], "relaxed_in": "r²SCAN+rVV10", "starting_structure": "a calculated one from the Alexandria database"}, "values": {"band_gap_eV": 4.06, "gap_type": "indirect", "valence_top_at": "near k = (0.29, 0.29, 0)", "conduction_bottom_at": "zone-boundary point k = (0.5, 0.5, 0)", "least_direct_gap_eV": 4.15, "least_direct_gap_at": "zone-boundary point k = (0.5, 0, 0.5)", "band_gap_with_spin_orbit_eV": 4.06}, "ground_state": {"method": "r²SCAN+rVV10", "program": "dft", "energy_above_hull_meV_per_atom": 78, "band_gap_eV": 3.42, "magnetic_order": "none"}, "notes_on_the_results": {"notes": ["Spin–orbit coupling doesn't change the gap in r²SCAN on this structure, and so is taken not to change HSE06's."]}, "run_times": {"this_property": ["HSE06 single point with band energies (7 atoms, 32 k-points, bands at 6 k-points): 11 s on 16 vCPUs (Intel Xeon).", "r²SCAN single point, 2 runs (7 atoms): 5 s (75 k-points) and 12 s (243 k-points) on 4 vCPUs (Intel Xeon).", "r²SCAN single point with band energies, 2 runs (7 atoms, 75 k-points): 11 s (bands at 56 k-points) and 13 s (bands at 36 k-points) on 4 vCPUs (Intel Xeon).", "r²SCAN+SOC single point with band energies (7 atoms, 75 k-points, with a search for the band edges over many further k-points): 34 s on 16 vCPUs (Intel Xeon).", "Together these used 15 vCPU-minutes.", "Of these, the runs added for a study of the band edges with spin–orbit coupling (methods run: r²SCAN, r²SCAN+SOC) used 12 vCPU-minutes.", "A calculation may also rest on runs that weren't added for it."]}}